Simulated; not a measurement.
{"material": "amorphous Tm₀.₈Y₀.₂O₁.₅ on GaN", "family": "amorphous insulators on GaN and silicon carbide", "design": {"channel": "GaN", "host": "Tm", "guest": "Y", "share": 0.2, "nitrogen": 0}, "what": "one periodic stack of amorphous Tm₀.₈Y₀.₂O₁.₅ and GaN(0001), with two interfaces", "formula": "Ga120Tm32Y8H18N120O69", "method": "Quenched from the melt with the learned potential PET-MAD, and partly relaxed in r²SCAN (our DFT code) with the channel's inner planes held. The barriers use this stack's line-up, HSE06 edges for the channel, and dielectric-dependent PBE0 edges for the vibrating glass. The channel is two mirrored halves, whose backs are capped with hydrogen and face each other across a gap.", "check_against_measurements": {"summary": "Barriers for holes were compared with 18 photoemission values from three groups, mostly of simple oxides on GaN. A change of insulator within one group's values was 0.63 eV off, against 1.03 eV for predicting no change, but among the metal oxides alone it was hardly better than predicting no change. Barriers for electrons failed the same check (1.6 eV off, no better than no change), and oxynitrides, the interface's own dipole and the other properties are unchecked.", "properties": {"barrier for holes": {"bar": "missed, with an error in a change of 0.63 eV, where 0.5 was allowed and predicting no change gives 1.03", "least_change_taken_as_resolved": "0.65 eV"}}, "failed": {"barrier for electrons": "an error in a change of 1.63 eV, against a bar of 0.50 and 1.60 for predicting no change"}}, "known_limit": "Against 12 measured cases on GaN and SiC, ten of this method's conduction edges were within about 0.8 eV, as often high as low. MgO's was about 3 eV too low, and that of an oxide of Al and Ti 1.5 eV too high. So a change in the barrier for electrons between insulators was no better than predicting none. Where our DFT code holds a lanthanide's 4f shell in the core, it uses pslibrary's PAW files with an added f projector. That projector was set by agreement with VASP, so a repeat in VASP isn't wholly independent.", "caveats": ["The learned potential treated Tm as Lu. DFT has Tm with its 4f shell in the core, so the edges leave out any 4f levels.", "By our own rule, a cell is partly crystallised if its cations' strongest Bragg peak is over half a perfect crystal's. Glassy ones have 0.15 to 0.4 of it, and some lie between.", "The hybrid's gaps of these glasses can miss those of real films by about 2 eV either way. Silica's is 9.9 eV against a measured 8.9 (Afanas'ev and Stesmans, 2000), and MgO's barriers on GaN are 2.3 eV for holes and 0.1 for electrons, against a measured 1.2 and 2.8 (Supardan and colleagues, 2019)."], "quench_ps": 13.8, "partly_crystallised": false, "strongest_bragg_peak_of_the_cations": 0.349, "barriers_ev": {"electrons": 0.805, "holes": 1.739}, "r2scan_gap_at_one_k_point_ev": 2.309, "largest_force_left_ev_angstrom": 0.036, "structure_from_learned_potential": {"lattice_angstrom": [[9.567, 5.524, 0.0], [-9.567, 5.524, 0.0], [0.0, 0.0, 45.449]], "sites_fractional": [["Ga", 0.9995, 0.4971, 0.6158], ["Ga", 0.1713, 0.8361, 0.6182], ["Ga", 0.9964, 0.9955, 0.6174], ["Ga", 0.1656, 0.3282, 0.6182], ["Ga", 0.3273, 0.6613, 0.6166], ["Ga", 0.3347, 0.1671, 0.6183], ["Ga", 0.4982, 0.4987, 0.617], ["Ga", 0.6612, 0.8318, 0.6167], ["Ga", 0.4996, 0.0014, 0.6163], ["Ga", 0.6672, 0.3336, 0.6169], ["Ga", 0.832, 0.6671, 0.6159], ["Ga", 0.8313, 0.1651, 0.6166], ["N", 0.1646, 0.666, 0.6026], ["N", 0.334, 0.0024, 0.6031], ["N", 0.165, 0.163, 0.6038], ["N", 0.3303, 0.4951, 0.6034], ["N", 0.4947, 0.8304, 0.603], ["N", 0.4999, 0.3339, 0.6033], ["N", 0.6636, 0.6658, 0.603], ["N", 0.8303, 0.9978, 0.6032], ["N", 0.6676, 0.1675, 0.6025], ["N", 0.8328, 0.4996, 0.6028], ["N", 0.0015, 0.8329, 0.6032], ["N", 0.0003, 0.3297, 0.6033], ["Ga", 0.1666, 0.6671, 0.5601], ["Ga", 0.3332, 0.0004, 0.5603], ["Ga", 0.1666, 0.1661, 0.5607], ["Ga", 0.3327, 0.499, 0.5603], ["Ga", 0.4992, 0.8329, 0.5602], ["Ga", 0.4997, 0.333, 0.5603], ["Ga", 0.6661, 0.6664, 0.56], ["Ga", 0.8332, 0.9997, 0.5602], ["Ga", 0.6668, 0.1668, 0.5599], ["Ga", 0.8331, 0.4997, 0.56], ["Ga", 0.0009, 0.8335, 0.5604], ["Ga", 0.0004, 0.3328, 0.5602], ["N", 0.0, 0.5, 0.5461], ["N", 0.1667, 0.8333, 0.5461], ["N", 0.0, 0.0, 0.5461], ["N", 0.1667, 0.3333, 0.5461], ["N", 0.3333, 0.6667, 0.5461], ["N", 0.3333, 0.1667, 0.5461], ["N", 0.5, 0.5, 0.5461], ["N", 0.6667, 0.8333, 0.5461], ["N", 0.5, 0.0, 0.5461], ["N", 0.6667, 0.3333, 0.5461], ["N", 0.8333, 0.6667, 0.5461], ["N", 0.8333, 0.1667, 0.5461], ["Ga", 0.0, 0.5, 0.5031], ["Ga", 0.1667, 0.8333, 0.5031], ["Ga", 0.0, 0.0, 0.5031], ["Ga", 0.1667, 0.3333, 0.5031], ["Ga", 0.3333, 0.6667, 0.5031], ["Ga", 0.3333, 0.1667, 0.5031], ["Ga", 0.5, 0.5, 0.5031], ["Ga", 0.6667, 0.8333, 0.5031], ["Ga", 0.5, 0.0, 0.5031], ["Ga", 0.6667, 0.3333, 0.5031], ["Ga", 0.8333, 0.6667, 0.5031], ["Ga", 0.8333, 0.1667, 0.5031], ["N", 0.1667, 0.6667, 0.489], ["N", 0.3333, 1.0, 0.489], ["N", 0.1667, 0.1667, 0.489], ["N", 0.3333, 0.5, 0.489], ["N", 0.5, 0.8333, 0.489], ["N", 0.5, 0.3333, 0.489], ["N", 0.6667, 0.6667, 0.489], ["N", 0.8333, 1.0, 0.489], ["N", 0.6667, 0.1667, 0.489], ["N", 0.8333, 0.5, 0.489], ["N", 0.0, 0.8333, 0.489], ["N", 1.0, 0.3333, 0.489], ["Ga", 0.1667, 0.6667, 0.4459], ["Ga", 0.3333, 1.0, 0.4459], ["Ga", 0.1667, 0.1667, 0.4459], ["Ga", 0.3333, 0.5, 0.4459], ["Ga", 0.5, 0.8333, 0.4459], ["Ga", 0.5, 0.3333, 0.4459], ["Ga", 0.6667, 0.6667, 0.4459], ["Ga", 0.8333, 1.0, 0.4459], ["Ga", 0.6667, 0.1667, 0.4459], ["Ga", 0.8333, 0.5, 0.4459], ["Ga", 0.0, 0.8333, 0.4459], ["Ga", 1.0, 0.3333, 0.4459], ["N", 0.0, 0.5, 0.4318], ["N", 0.1667, 0.8333, 0.4318], ["N", 0.0, 0.0, 0.4318], ["N", 0.1667, 0.3333, 0.4318], ["N", 0.3333, 0.6667, 0.4318], ["N", 0.3333, 0.1667, 0.4318], ["N", 0.5, 0.5, 0.4318], ["N", 0.6667, 0.8333, 0.4318], ["N", 0.5, 0.0, 0.4318], ["N", 0.6667, 0.3333, 0.4318], ["N", 0.8333, 0.6667, 0.4318], ["N", 0.8333, 0.1667, 0.4318], ["Ga", 0.0, 0.5, 0.3888], ["Ga", 0.1667, 0.8333, 0.3888], ["Ga", 0.0, 0.0, 0.3888], ["Ga", 0.1667, 0.3333, 0.3888], ["Ga", 0.3333, 0.6667, 0.3888], ["Ga", 0.3333, 0.1667, 0.3888], ["Ga", 0.5, 0.5, 0.3888], ["Ga", 0.6667, 0.8333, 0.3888], ["Ga", 0.5, 0.0, 0.3888], ["Ga", 0.6667, 0.3333, 0.3888], ["Ga", 0.8333, 0.6667, 0.3888], ["Ga", 0.8333, 0.1667, 0.3888], ["N", 0.1667, 0.6667, 0.3747], ["N", 0.3333, 1.0, 0.3747], ["N", 0.1667, 0.1667, 0.3747], ["N", 0.3333, 0.5, 0.3747], ["N", 0.5, 0.8333, 0.3747], ["N", 0.5, 0.3333, 0.3747], ["N", 0.6667, 0.6667, 0.3747], ["N", 0.8333, 1.0, 0.3747], ["N", 0.6667, 0.1667, 0.3747], ["N", 0.8333, 0.5, 0.3747], ["N", 0.0, 0.8333, 0.3747], ["N", 1.0, 0.3333, 0.3747], ["H", 0.3333, 1.0, 0.3522], ["H", 0.1667, 0.1667, 0.3522], ["H", 0.3333, 0.5, 0.3522], ["H", 0.5, 0.8333, 0.3522], ["H", 0.6667, 0.6667, 0.3522], ["H", 0.6667, 0.1667, 0.3522], ["H", 0.8333, 0.5, 0.3522], ["H", 0.0, 0.8333, 0.3522], ["H", 1.0, 0.3333, 0.3522], ["Ga", 0.9936, 0.4982, 0.0005], ["Ga", 0.1598, 0.8303, 0.0009], ["Ga", 0.9964, 0.9999, 0.9989], ["Ga", 0.1636, 0.3295, 0.9987], ["Ga", 0.3275, 0.6637, 0.9992], ["Ga", 0.3262, 0.1646, 0.9999], ["Ga", 0.496, 0.5003, 0.001], ["Ga", 0.6623, 0.8332, 0.0005], ["Ga", 0.4951, 0.9992, 0.0002], ["Ga", 0.66, 0.3319, 0.0014], ["Ga", 0.8295, 0.6683, 0.9994], ["Ga", 0.828, 0.166, 0.998], ["N", 0.1619, 0.6636, 0.0141], ["N", 0.3283, 0.9987, 0.0139], ["N", 0.1615, 0.1649, 0.0141], ["N", 0.3271, 0.4973, 0.0141], ["N", 0.4938, 0.831, 0.0138], ["N", 0.4927, 0.3311, 0.0145], ["N", 0.6638, 0.6674, 0.0143], ["N", 0.8296, 0.001, 0.0134], ["N", 0.6625, 0.1652, 0.0142], ["N", 0.8287, 0.5007, 0.0141], ["N", 0.9955, 0.8341, 0.0144], ["N", 0.9962, 0.3312, 0.0129], ["Ga", 0.1665, 0.6663, 0.057], ["Ga", 0.333, 0.0002, 0.0569], ["Ga", 0.166, 0.1665, 0.0569], ["Ga", 0.3322, 0.4995, 0.0568], ["Ga", 0.4991, 0.8328, 0.0569], ["Ga", 0.4988, 0.3329, 0.0572], ["Ga", 0.6669, 0.667, 0.0571], ["Ga", 0.8334, 0.0006, 0.0565], ["Ga", 0.6667, 0.1663, 0.057], ["Ga", 0.833, 0.5005, 0.0571], ["Ga", 0.9993, 0.8337, 0.057], ["Ga", 0.9997, 0.3327, 0.0564], ["N", 0.0, 0.5, 0.0712], ["N", 0.1667, 0.8333, 0.0712], ["N", 0.0, 0.0, 0.0712], ["N", 0.1667, 0.3333, 0.0712], ["N", 0.3333, 0.6667, 0.0712], ["N", 0.3333, 0.1667, 0.0712], ["N", 0.5, 0.5, 0.0712], ["N", 0.6667, 0.8333, 0.0712], ["N", 0.5, 0.0, 0.0712], ["N", 0.6667, 0.3333, 0.0712], ["N", 0.8333, 0.6667, 0.0712], ["N", 0.8333, 0.1667, 0.0712], ["Ga", 0.0, 0.5, 0.1143], ["Ga", 0.1667, 0.8333, 0.1143], ["Ga", 0.0, 0.0, 0.1143], ["Ga", 0.1667, 0.3333, 0.1143], ["Ga", 0.3333, 0.6667, 0.1143], ["Ga", 0.3333, 0.1667, 0.1143], ["Ga", 0.5, 0.5, 0.1143], ["Ga", 0.6667, 0.8333, 0.1143], ["Ga", 0.5, 0.0, 0.1143], ["Ga", 0.6667, 0.3333, 0.1143], ["Ga", 0.8333, 0.6667, 0.1143], ["Ga", 0.8333, 0.1667, 0.1143], ["N", 0.1667, 0.6667, 0.1284], ["N", 0.3333, 1.0, 0.1284], ["N", 0.1667, 0.1667, 0.1284], ["N", 0.3333, 0.5, 0.1284], ["N", 0.5, 0.8333, 0.1284], ["N", 0.5, 0.3333, 0.1284], ["N", 0.6667, 0.6667, 0.1284], ["N", 0.8333, 1.0, 0.1284], ["N", 0.6667, 0.1667, 0.1284], ["N", 0.8333, 0.5, 0.1284], ["N", 0.0, 0.8333, 0.1284], ["N", 1.0, 0.3333, 0.1284], ["Ga", 0.1667, 0.6667, 0.1714], ["Ga", 0.3333, 1.0, 0.1714], ["Ga", 0.1667, 0.1667, 0.1714], ["Ga", 0.3333, 0.5, 0.1714], ["Ga", 0.5, 0.8333, 0.1714], ["Ga", 0.5, 0.3333, 0.1714], ["Ga", 0.6667, 0.6667, 0.1714], ["Ga", 0.8333, 1.0, 0.1714], ["Ga", 0.6667, 0.1667, 0.1714], ["Ga", 0.8333, 0.5, 0.1714], ["Ga", 0.0, 0.8333, 0.1714], ["Ga", 1.0, 0.3333, 0.1714], ["N", 0.0, 0.5, 0.1855], ["N", 0.1667, 0.8333, 0.1855], ["N", 0.0, 0.0, 0.1855], ["N", 0.1667, 0.3333, 0.1855], ["N", 0.3333, 0.6667, 0.1855], ["N", 0.3333, 0.1667, 0.1855], ["N", 0.5, 0.5, 0.1855], ["N", 0.6667, 0.8333, 0.1855], ["N", 0.5, 0.0, 0.1855], ["N", 0.6667, 0.3333, 0.1855], ["N", 0.8333, 0.6667, 0.1855], ["N", 0.8333, 0.1667, 0.1855], ["Ga", 0.0, 0.5, 0.2286], ["Ga", 0.1667, 0.8333, 0.2286], ["Ga", 0.0, 0.0, 0.2286], ["Ga", 0.1667, 0.3333, 0.2286], ["Ga", 0.3333, 0.6667, 0.2286], ["Ga", 0.3333, 0.1667, 0.2286], ["Ga", 0.5, 0.5, 0.2286], ["Ga", 0.6667, 0.8333, 0.2286], ["Ga", 0.5, 0.0, 0.2286], ["Ga", 0.6667, 0.3333, 0.2286], ["Ga", 0.8333, 0.6667, 0.2286], ["Ga", 0.8333, 0.1667, 0.2286], ["N", 0.1667, 0.6667, 0.2427], ["N", 0.3333, 1.0, 0.2427], ["N", 0.1667, 0.1667, 0.2427], ["N", 0.3333, 0.5, 0.2427], ["N", 0.5, 0.8333, 0.2427], ["N", 0.5, 0.3333, 0.2427], ["N", 0.6667, 0.6667, 0.2427], ["N", 0.8333, 1.0, 0.2427], ["N", 0.6667, 0.1667, 0.2427], ["N", 0.8333, 0.5, 0.2427], ["N", 0.0, 0.8333, 0.2427], ["N", 1.0, 0.3333, 0.2427], ["H", 0.3333, 1.0, 0.2651], ["H", 0.1667, 0.1667, 0.2651], ["H", 0.3333, 0.5, 0.2651], ["H", 0.5, 0.8333, 0.2651], ["H", 0.6667, 0.6667, 0.2651], ["H", 0.6667, 0.1667, 0.2651], ["H", 0.8333, 0.5, 0.2651], ["H", 0.0, 0.8333, 0.2651], ["H", 1.0, 0.3333, 0.2651], ["Tm", 0.1604, 0.1278, 0.6843], ["O", 0.6551, 0.1098, 0.837], ["O", 0.8062, 0.1689, 0.9572], ["O", 0.4102, 0.7607, 0.841], ["O", 0.1497, 0.815, 0.9027], ["O", 0.4997, 0.5091, 0.9608], ["O", 0.6825, 0.1655, 0.7758], ["Tm", 0.5136, 0.0009, 0.7472], ["Tm", 0.6225, 0.7836, 0.7473], ["Tm", 0.8133, 0.6217, 0.7484], ["Tm", 0.6686, 0.5245, 0.8706], ["O", 0.4878, 0.996, 0.9593], ["Y", 0.5172, 0.3412, 0.6861], ["O", 0.596, 0.3431, 0.8409], ["O", 0.1655, 0.3182, 0.6599], ["O", 0.5026, 0.5408, 0.8437], ["O", 0.9857, 0.9946, 0.6582], ["Y", 0.2037, 0.9137, 0.8135], ["O", 0.4462, 0.291, 0.7831], ["Tm", 0.4966, 0.3451, 0.9348], ["Y", 0.6142, 0.9182, 0.861], ["O", 0.4608, 0.9559, 0.8959], ["O", 0.3338, 0.8573, 0.7215], ["O", 0.9959, 0.1457, 0.7099], ["Tm", 0.8605, 0.3312, 0.7555], ["O", 0.8319, 0.6512, 0.8362], ["O", 0.9926, 0.6665, 0.7232], ["Tm", 0.1942, 0.3658, 0.7505], ["O", 0.9446, 0.3625, 0.8311], ["O", 0.6557, 0.8364, 0.9594], ["O", 0.7462, 0.1645, 0.8976], ["O", 0.3607, 0.1666, 0.9039], ["O", 0.3394, 0.1842, 0.6587], ["O", 0.9988, 0.4878, 0.6563], ["O", 0.496, 0.6754, 0.7087], ["O", 0.0416, 0.9429, 0.8292], ["O", 0.1342, 0.3162, 0.8933], ["Y", 0.8348, 0.8464, 0.93], ["Tm", 0.9625, 0.9965, 0.7457], ["Tm", 0.4921, 0.6595, 0.9336], ["O", 0.1192, 0.7338, 0.8452], ["O", 0.6482, 0.8384, 0.9037], ["Y", 0.1484, 0.4771, 0.9331], ["O", 0.8064, 0.8374, 0.7176], ["Tm", 0.3296, 0.4987, 0.6857], ["O", 0.3797, 0.0477, 0.8393], ["O", 0.9951, 0.2552, 0.7708], ["O", 0.6528, 0.3625, 0.9019], ["O", 0.9761, 0.8293, 0.7706], ["Tm", 0.5096, 0.4857, 0.8008], ["Tm", 0.0011, 0.3382, 0.6846], ["O", 0.7985, 0.9555, 0.7748], ["Tm", 0.1429, 0.1548, 0.9277], ["Tm", 0.7942, 0.3312, 0.9324], ["O", 0.5151, 0.0077, 0.6563], ["Tm", 0.3347, 0.6871, 0.7986], ["O", 0.6682, 0.6568, 0.7768], ["O", 0.8453, 0.6853, 0.8991], ["O", 0.7883, 0.9551, 0.8346], ["O", 0.9815, 0.4943, 0.9589], ["Tm", 0.9573, 0.5605, 0.8187], ["O", 0.3162, 0.1612, 0.9586], ["O", 0.159, 0.3187, 0.9575], ["Tm", 0.1596, 0.8227, 0.7464], ["O", 0.492, 0.4979, 0.9029], ["Y", 0.4307, 0.8272, 0.6837], ["O", 0.8441, 0.4897, 0.7775], ["Y", 0.0037, 0.6647, 0.6768], ["O", 0.6379, 0.9814, 0.7118], ["O", 0.3214, 0.6462, 0.9584], ["O", 0.157, 0.7053, 0.7873], ["Y", 0.3152, 0.9791, 0.9335], ["O", 0.1828, 0.8325, 0.6582], ["Tm", 0.6432, 0.0004, 0.9324], ["O", 0.8414, 0.6863, 0.9589], ["O", 0.6593, 0.3234, 0.6573], ["O", 0.1623, 0.4659, 0.7164], ["O", 0.6483, 0.3333, 0.9612], ["O", 0.3201, 0.3167, 0.7166], ["Tm", 0.6617, 0.168, 0.6844], ["O", 0.8335, 0.3145, 0.7112], ["Tm", 0.3386, 0.4708, 0.8743], ["Tm", 0.6743, 0.6722, 0.683], ["O", 0.3482, 0.0113, 0.7735], ["O", 0.1614, 0.0234, 0.7281], ["O", 0.6554, 0.8308, 0.6575], ["O", 0.1503, 0.8191, 0.9607], ["O", 0.9943, 0.009, 0.9584], ["Tm", 0.0067, 0.8346, 0.8711], ["O", 0.0018, 0.9867, 0.8994], ["O", 0.8304, 0.1651, 0.6584], ["O", 0.8304, 0.6694, 0.6564], ["O", 0.516, 0.1783, 0.7178], ["O", 0.5002, 0.502, 0.659], ["Tm", 0.8177, 0.1242, 0.8066], ["O", 0.6639, 0.5218, 0.7139], ["O", 0.3134, 0.6164, 0.8986], ["O", 0.3189, 0.6411, 0.6569], ["Tm", 0.8187, 0.9927, 0.6831], ["Tm", 0.9904, 0.6679, 0.9334], ["Tm", 0.2826, 0.7717, 0.8759], ["O", 0.3352, 0.5041, 0.7829], ["Tm", 0.363, 0.1765, 0.745], ["O", 0.9746, 0.4612, 0.9025], ["Tm", 0.5383, 0.1837, 0.8094], ["Tm", 0.9406, 0.2959, 0.8749], ["O", 0.4904, 0.8292, 0.7722], ["Tm", 0.5286, 0.1707, 0.8758], ["Tm", 0.8426, 0.8258, 0.8089]]}, "structure_after_r2scan": {"lattice_angstrom": [[9.567, 5.524, 0.0], [-9.567, 5.524, 0.0], [0.0, 0.0, 45.449]], "sites_fractional": [["Ga", 0.0041, 0.498, 0.6159], ["Ga", 0.1746, 0.8379, 0.6181], ["Ga", 0.0018, 0.9965, 0.6171], ["Ga", 0.1708, 0.3293, 0.6184], ["Ga", 0.3315, 0.663, 0.6171], ["Ga", 0.3401, 0.1685, 0.6182], ["Ga", 0.503, 0.5001, 0.6172], ["Ga", 0.6656, 0.8329, 0.6169], ["Ga", 0.5036, 0.0023, 0.6166], ["Ga", 0.6718, 0.335, 0.6168], ["Ga", 0.8371, 0.668, 0.6157], ["Ga", 0.8364, 0.1665, 0.6166], ["N", 0.169, 0.6674, 0.6029], ["N", 0.3384, 0.0035, 0.6031], ["N", 0.1701, 0.1645, 0.6038], ["N", 0.335, 0.497, 0.6037], ["N", 0.4989, 0.8314, 0.6032], ["N", 0.5047, 0.3356, 0.6032], ["N", 0.6681, 0.667, 0.6032], ["N", 0.8347, 0.9988, 0.6034], ["N", 0.6718, 0.1684, 0.6027], ["N", 0.8375, 0.5004, 0.6027], ["N", 0.005, 0.8338, 0.6028], ["N", 0.0052, 0.3309, 0.6033], ["Ga", 0.1672, 0.6674, 0.5603], ["Ga", 0.3336, 0.0005, 0.5604], ["Ga", 0.1673, 0.1665, 0.5607], ["Ga", 0.3333, 0.4994, 0.5605], ["Ga", 0.4996, 0.833, 0.5603], ["Ga", 0.5003, 0.3335, 0.5604], ["Ga", 0.6666, 0.6666, 0.5602], ["Ga", 0.8336, 0.9998, 0.5603], ["Ga", 0.6673, 0.1669, 0.56], ["Ga", 0.8337, 0.4999, 0.56], ["Ga", 0.0013, 0.8337, 0.5602], ["Ga", 0.001, 0.3329, 0.5603], ["N", 0.0, 0.5, 0.5461], ["N", 0.1667, 0.8333, 0.5461], ["N", 0.0, 0.0, 0.5461], ["N", 0.1667, 0.3333, 0.5461], ["N", 0.3333, 0.6667, 0.5461], ["N", 0.3333, 0.1667, 0.5461], ["N", 0.5, 0.5, 0.5461], ["N", 0.6667, 0.8333, 0.5461], ["N", 0.5, 0.0, 0.5461], ["N", 0.6667, 0.3333, 0.5461], ["N", 0.8333, 0.6667, 0.5461], ["N", 0.8333, 0.1667, 0.5461], ["Ga", 0.0, 0.5, 0.5031], ["Ga", 0.1667, 0.8333, 0.5031], ["Ga", 0.0, 0.0, 0.5031], ["Ga", 0.1667, 0.3333, 0.5031], ["Ga", 0.3333, 0.6667, 0.5031], ["Ga", 0.3333, 0.1667, 0.5031], ["Ga", 0.5, 0.5, 0.5031], ["Ga", 0.6667, 0.8333, 0.5031], ["Ga", 0.5, 0.0, 0.5031], ["Ga", 0.6667, 0.3333, 0.5031], ["Ga", 0.8333, 0.6667, 0.5031], ["Ga", 0.8333, 0.1667, 0.5031], ["N", 0.1667, 0.6667, 0.489], ["N", 0.3333, 1.0, 0.489], ["N", 0.1667, 0.1667, 0.489], ["N", 0.3333, 0.5, 0.489], ["N", 0.5, 0.8333, 0.489], ["N", 0.5, 0.3333, 0.489], ["N", 0.6667, 0.6667, 0.489], ["N", 0.8333, 1.0, 0.489], ["N", 0.6667, 0.1667, 0.489], ["N", 0.8333, 0.5, 0.489], ["N", 0.0, 0.8333, 0.489], ["N", 1.0, 0.3333, 0.489], ["Ga", 0.1667, 0.6667, 0.4459], ["Ga", 0.3333, 1.0, 0.4459], ["Ga", 0.1667, 0.1667, 0.4459], ["Ga", 0.3333, 0.5, 0.4459], ["Ga", 0.5, 0.8333, 0.4459], ["Ga", 0.5, 0.3333, 0.4459], ["Ga", 0.6667, 0.6667, 0.4459], ["Ga", 0.8333, 1.0, 0.4459], ["Ga", 0.6667, 0.1667, 0.4459], ["Ga", 0.8333, 0.5, 0.4459], ["Ga", 0.0, 0.8333, 0.4459], ["Ga", 1.0, 0.3333, 0.4459], ["N", 0.0, 0.5, 0.4318], ["N", 0.1667, 0.8333, 0.4318], ["N", 0.0, 0.0, 0.4318], ["N", 0.1667, 0.3333, 0.4318], ["N", 0.3333, 0.6667, 0.4318], ["N", 0.3333, 0.1667, 0.4318], ["N", 0.5, 0.5, 0.4318], ["N", 0.6667, 0.8333, 0.4318], ["N", 0.5, 0.0, 0.4318], ["N", 0.6667, 0.3333, 0.4318], ["N", 0.8333, 0.6667, 0.4318], ["N", 0.8333, 0.1667, 0.4318], ["Ga", 0.0, 0.5, 0.3888], ["Ga", 0.1667, 0.8333, 0.3888], ["Ga", 0.0, 0.0, 0.3888], ["Ga", 0.1667, 0.3333, 0.3888], ["Ga", 0.3333, 0.6667, 0.3888], ["Ga", 0.3333, 0.1667, 0.3888], ["Ga", 0.5, 0.5, 0.3888], ["Ga", 0.6667, 0.8333, 0.3888], ["Ga", 0.5, 0.0, 0.3888], ["Ga", 0.6667, 0.3333, 0.3888], ["Ga", 0.8333, 0.6667, 0.3888], ["Ga", 0.8333, 0.1667, 0.3888], ["N", 0.1667, 0.6667, 0.3747], ["N", 0.3333, 1.0, 0.3747], ["N", 0.1667, 0.1667, 0.3747], ["N", 0.3333, 0.5, 0.3747], ["N", 0.5, 0.8333, 0.3747], ["N", 0.5, 0.3333, 0.3747], ["N", 0.6667, 0.6667, 0.3747], ["N", 0.8333, 1.0, 0.3747], ["N", 0.6667, 0.1667, 0.3747], ["N", 0.8333, 0.5, 0.3747], ["N", 0.0, 0.8333, 0.3747], ["N", 1.0, 0.3333, 0.3747], ["H", 0.3333, 1.0, 0.3522], ["H", 0.1667, 0.1667, 0.3522], ["H", 0.3333, 0.5, 0.3522], ["H", 0.5, 0.8333, 0.3522], ["H", 0.6667, 0.6667, 0.3522], ["H", 0.6667, 0.1667, 0.3522], ["H", 0.8333, 0.5, 0.3522], ["H", 0.0, 0.8333, 0.3522], ["H", 1.0, 0.3333, 0.3522], ["Ga", 0.9951, 0.4998, 0.0008], ["Ga", 0.1609, 0.8325, 0.0011], ["Ga", 0.997, 0.0019, 0.9995], ["Ga", 0.1641, 0.3317, 0.9993], ["Ga", 0.329, 0.6654, 0.9994], ["Ga", 0.3271, 0.1664, 0.0], ["Ga", 0.4968, 0.5016, 0.0013], ["Ga", 0.6634, 0.8343, 0.0009], ["Ga", 0.496, 0.0005, 0.0006], ["Ga", 0.6613, 0.333, 0.0017], ["Ga", 0.8308, 0.6697, 0.9997], ["Ga", 0.8286, 0.167, 0.9987], ["N", 0.1633, 0.6656, 0.0141], ["N", 0.3294, 0.0007, 0.0141], ["N", 0.1628, 0.1669, 0.0143], ["N", 0.3282, 0.4991, 0.0143], ["N", 0.495, 0.8324, 0.014], ["N", 0.4939, 0.3325, 0.0146], ["N", 0.6648, 0.6685, 0.0145], ["N", 0.8301, 0.0022, 0.0138], ["N", 0.6633, 0.1664, 0.0145], ["N", 0.8299, 0.5019, 0.0142], ["N", 0.9964, 0.8358, 0.0146], ["N", 0.9966, 0.3326, 0.0132], ["Ga", 0.1667, 0.6665, 0.057], ["Ga", 0.333, 0.0004, 0.057], ["Ga", 0.1662, 0.1667, 0.057], ["Ga", 0.3322, 0.4997, 0.057], ["Ga", 0.4991, 0.833, 0.057], ["Ga", 0.4988, 0.333, 0.0573], ["Ga", 0.667, 0.6671, 0.0572], ["Ga", 0.8333, 0.0007, 0.0567], ["Ga", 0.6666, 0.1664, 0.0571], ["Ga", 0.8332, 0.5008, 0.0571], ["Ga", 0.9994, 0.8339, 0.0571], ["Ga", 0.9996, 0.3328, 0.0566], ["N", 0.0, 0.5, 0.0712], ["N", 0.1667, 0.8333, 0.0712], ["N", 0.0, 0.0, 0.0712], ["N", 0.1667, 0.3333, 0.0712], ["N", 0.3333, 0.6667, 0.0712], ["N", 0.3333, 0.1667, 0.0712], ["N", 0.5, 0.5, 0.0712], ["N", 0.6667, 0.8333, 0.0712], ["N", 0.5, 0.0, 0.0712], ["N", 0.6667, 0.3333, 0.0712], ["N", 0.8333, 0.6667, 0.0712], ["N", 0.8333, 0.1667, 0.0712], ["Ga", 0.0, 0.5, 0.1143], ["Ga", 0.1667, 0.8333, 0.1143], ["Ga", 0.0, 0.0, 0.1143], ["Ga", 0.1667, 0.3333, 0.1143], ["Ga", 0.3333, 0.6667, 0.1143], ["Ga", 0.3333, 0.1667, 0.1143], ["Ga", 0.5, 0.5, 0.1143], ["Ga", 0.6667, 0.8333, 0.1143], ["Ga", 0.5, 0.0, 0.1143], ["Ga", 0.6667, 0.3333, 0.1143], ["Ga", 0.8333, 0.6667, 0.1143], ["Ga", 0.8333, 0.1667, 0.1143], ["N", 0.1667, 0.6667, 0.1284], ["N", 0.3333, 1.0, 0.1284], ["N", 0.1667, 0.1667, 0.1284], ["N", 0.3333, 0.5, 0.1284], ["N", 0.5, 0.8333, 0.1284], ["N", 0.5, 0.3333, 0.1284], ["N", 0.6667, 0.6667, 0.1284], ["N", 0.8333, 1.0, 0.1284], ["N", 0.6667, 0.1667, 0.1284], ["N", 0.8333, 0.5, 0.1284], ["N", 0.0, 0.8333, 0.1284], ["N", 1.0, 0.3333, 0.1284], ["Ga", 0.1667, 0.6667, 0.1714], ["Ga", 0.3333, 1.0, 0.1714], ["Ga", 0.1667, 0.1667, 0.1714], ["Ga", 0.3333, 0.5, 0.1714], ["Ga", 0.5, 0.8333, 0.1714], ["Ga", 0.5, 0.3333, 0.1714], ["Ga", 0.6667, 0.6667, 0.1714], ["Ga", 0.8333, 1.0, 0.1714], ["Ga", 0.6667, 0.1667, 0.1714], ["Ga", 0.8333, 0.5, 0.1714], ["Ga", 0.0, 0.8333, 0.1714], ["Ga", 1.0, 0.3333, 0.1714], ["N", 0.0, 0.5, 0.1855], ["N", 0.1667, 0.8333, 0.1855], ["N", 0.0, 0.0, 0.1855], ["N", 0.1667, 0.3333, 0.1855], ["N", 0.3333, 0.6667, 0.1855], ["N", 0.3333, 0.1667, 0.1855], ["N", 0.5, 0.5, 0.1855], ["N", 0.6667, 0.8333, 0.1855], ["N", 0.5, 0.0, 0.1855], ["N", 0.6667, 0.3333, 0.1855], ["N", 0.8333, 0.6667, 0.1855], ["N", 0.8333, 0.1667, 0.1855], ["Ga", 0.0, 0.5, 0.2286], ["Ga", 0.1667, 0.8333, 0.2286], ["Ga", 0.0, 0.0, 0.2286], ["Ga", 0.1667, 0.3333, 0.2286], ["Ga", 0.3333, 0.6667, 0.2286], ["Ga", 0.3333, 0.1667, 0.2286], ["Ga", 0.5, 0.5, 0.2286], ["Ga", 0.6667, 0.8333, 0.2286], ["Ga", 0.5, 0.0, 0.2286], ["Ga", 0.6667, 0.3333, 0.2286], ["Ga", 0.8333, 0.6667, 0.2286], ["Ga", 0.8333, 0.1667, 0.2286], ["N", 0.1667, 0.6667, 0.2427], ["N", 0.3333, 1.0, 0.2427], ["N", 0.1667, 0.1667, 0.2427], ["N", 0.3333, 0.5, 0.2427], ["N", 0.5, 0.8333, 0.2427], ["N", 0.5, 0.3333, 0.2427], ["N", 0.6667, 0.6667, 0.2427], ["N", 0.8333, 1.0, 0.2427], ["N", 0.6667, 0.1667, 0.2427], ["N", 0.8333, 0.5, 0.2427], ["N", 0.0, 0.8333, 0.2427], ["N", 1.0, 0.3333, 0.2427], ["H", 0.3333, 1.0, 0.2651], ["H", 0.1667, 0.1667, 0.2651], ["H", 0.3333, 0.5, 0.2651], ["H", 0.5, 0.8333, 0.2651], ["H", 0.6667, 0.6667, 0.2651], ["H", 0.6667, 0.1667, 0.2651], ["H", 0.8333, 0.5, 0.2651], ["H", 0.0, 0.8333, 0.2651], ["H", 1.0, 0.3333, 0.2651], ["Tm", 0.1731, 0.127, 0.6841], ["O", 0.6867, 0.1293, 0.8377], ["O", 0.8068, 0.1693, 0.958], ["O", 0.4293, 0.7747, 0.8417], ["O", 0.1589, 0.816, 0.903], ["O", 0.499, 0.5083, 0.9612], ["O", 0.709, 0.1752, 0.7756], ["Tm", 0.5372, 0.0093, 0.7472], ["Tm", 0.6357, 0.779, 0.7486], ["Tm", 0.8323, 0.6274, 0.7482], ["Tm", 0.6801, 0.5331, 0.8716], ["O", 0.488, 0.9969, 0.9599], ["Y", 0.5297, 0.3465, 0.686], ["O", 0.608, 0.3569, 0.8397], ["O", 0.1776, 0.321, 0.66], ["O", 0.5172, 0.555, 0.8449], ["O", 0.997, 0.9972, 0.6578], ["Y", 0.2245, 0.9248, 0.8135], ["O", 0.4585, 0.2946, 0.7835], ["Tm", 0.5021, 0.3477, 0.9349], ["Y", 0.6334, 0.9296, 0.8615], ["O", 0.4704, 0.9623, 0.8969], ["O", 0.3554, 0.8615, 0.7222], ["O", 0.0092, 0.1477, 0.7091], ["Tm", 0.8919, 0.3417, 0.7552], ["O", 0.8484, 0.6598, 0.8372], ["O", 0.0115, 0.6696, 0.7233], ["Tm", 0.2226, 0.3742, 0.7516], ["O", 0.9735, 0.3815, 0.8305], ["O", 0.6586, 0.8373, 0.9598], ["O", 0.75, 0.1671, 0.8982], ["O", 0.3721, 0.1708, 0.9037], ["O", 0.3532, 0.1896, 0.6585], ["O", 0.0097, 0.49, 0.6564], ["O", 0.5082, 0.6756, 0.7094], ["O", 0.0616, 0.9525, 0.8294], ["O", 0.137, 0.3192, 0.8944], ["Y", 0.841, 0.85, 0.9304], ["Tm", 0.9785, 0.0055, 0.7459], ["Tm", 0.4959, 0.6607, 0.9338], ["O", 0.1381, 0.7468, 0.8452], ["O", 0.6566, 0.8424, 0.904], ["Y", 0.1526, 0.4795, 0.9329], ["O", 0.8191, 0.8405, 0.7181], ["Tm", 0.3403, 0.502, 0.6859], ["O", 0.4037, 0.0578, 0.8388], ["O", 0.0192, 0.248, 0.7707], ["O", 0.6625, 0.3698, 0.9021], ["O", 0.9948, 0.8356, 0.7708], ["Tm", 0.5358, 0.4891, 0.8034], ["Tm", 0.0138, 0.3401, 0.6847], ["O", 0.8124, 0.9556, 0.7754], ["Tm", 0.1461, 0.1593, 0.9288], ["Tm", 0.8002, 0.3333, 0.933], ["O", 0.523, 0.0109, 0.6564], ["Tm", 0.357, 0.6966, 0.7993], ["O", 0.69, 0.6603, 0.7782], ["O", 0.8547, 0.6918, 0.8996], ["O", 0.8055, 0.9602, 0.8352], ["O", 0.986, 0.4968, 0.9592], ["Tm", 0.9783, 0.5735, 0.8181], ["O", 0.3176, 0.165, 0.9587], ["O", 0.1597, 0.3225, 0.9583], ["Tm", 0.1793, 0.8288, 0.7462], ["O", 0.4979, 0.5003, 0.9031], ["Y", 0.452, 0.8321, 0.684], ["O", 0.8617, 0.4938, 0.7774], ["Y", 0.0122, 0.6657, 0.6767], ["O", 0.6548, 0.989, 0.711], ["O", 0.3244, 0.6485, 0.9586], ["O", 0.1757, 0.7119, 0.7877], ["Y", 0.3187, 0.9827, 0.9335], ["O", 0.1832, 0.8383, 0.6581], ["Tm", 0.6445, 0.0011, 0.933], ["O", 0.8445, 0.6882, 0.9593], ["O", 0.6719, 0.3303, 0.6572], ["O", 0.1721, 0.4643, 0.7182], ["O", 0.6516, 0.3335, 0.9616], ["O", 0.3351, 0.3208, 0.7165], ["Tm", 0.6742, 0.1734, 0.6838], ["O", 0.847, 0.3166, 0.7117], ["Tm", 0.3453, 0.471, 0.874], ["Tm", 0.6865, 0.6758, 0.6832], ["O", 0.3699, 0.0172, 0.7734], ["O", 0.1764, 0.0261, 0.7282], ["O", 0.6629, 0.8328, 0.6579], ["O", 0.1528, 0.8253, 0.9609], ["O", 0.9957, 0.0139, 0.9592], ["Tm", 0.019, 0.8385, 0.8712], ["O", 0.0137, 0.9876, 0.9008], ["O", 0.8427, 0.1693, 0.6584], ["O", 0.8391, 0.6701, 0.6561], ["O", 0.5323, 0.1842, 0.7177], ["O", 0.5102, 0.5056, 0.6593], ["Tm", 0.8372, 0.1259, 0.8057], ["O", 0.6786, 0.5273, 0.7143], ["O", 0.3217, 0.6169, 0.8989], ["O", 0.3287, 0.6464, 0.6576], ["Tm", 0.8314, 0.9963, 0.6829], ["Tm", 0.9955, 0.6711, 0.9336], ["Tm", 0.2973, 0.7772, 0.8765], ["O", 0.3635, 0.5157, 0.784], ["Tm", 0.3789, 0.1805, 0.745], ["O", 0.9792, 0.464, 0.9023], ["Tm", 0.5626, 0.1947, 0.8088], ["Tm", 0.9441, 0.2995, 0.874], ["O", 0.515, 0.8398, 0.7734], ["Tm", 0.5409, 0.1767, 0.8762], ["Tm", 0.8611, 0.8317, 0.809]]}, "definitions": "The barrier for holes is the channel's valence edge less the insulator's, and that for electrons is the insulator's conduction edge less the channel's. By our own rule, the glass's valence edge passes over one filled level for every 20 anions, which in oxides usually puts it 0.2 to 0.7 eV under the highest, and with nitrogen can put it further. Its conduction edge passes over up to as many empty levels that are spread over fewer than ten atoms.", "run_times": ["r²SCAN and HSE06 on the channel's crystal in our DFT code (4 atoms): 11 s on 16 vCPUs (Intel Xeon).", "melt, quench and vibrations of the glass with PET-MAD, 6 runs (100 atoms): 1,908 to 2,593 s each on 4 vCPUs (AMD EPYC).", "r²SCAN relaxation of the glass in our DFT code, 6 runs (100 atoms): 196 to 420 s each on 16 vCPUs (AMD EPYC).", "levels of the glass in our DFT code, once with HSE06 and twice with dielectric-dependent PBE0, 6 runs (100 atoms): 284 to 430 s each on 16 vCPUs (AMD EPYC, Intel Xeon).", "melt and quench of the insulator on the channel with PET-MAD, 10 runs (277 atoms): 688 to 2,051 s each on 16 vCPUs (AMD EPYC, Intel Xeon).", "r²SCAN relaxation of the stack in our DFT code, 10 runs (367 atoms): 406 to 1,724 s each on 16 vCPUs (AMD EPYC, Intel Xeon)."]}